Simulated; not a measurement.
{"formula": "Ca2Rh5ZnSi2", "space_group": "P4/mbm", "property": "orbital make-up of the electronic states", "method": {"name": "r²SCAN, with Löwdin's projections of the states", "program": "our DFT code", "known_error": "In our tests on 61 crystals, our DFT code and VASP agreed within 0.05 eV on a centre and 1 point on a share nine times in ten, but another choice of orbitals often changes a share by 10 to 60% of itself, and typically moves a centre by 0.1 eV, or by 0.3 for an early metal's d and 0.7 for a metal's p."}, "notes": ["Our DFT code projects the states on free atoms' orbitals, made orthogonal by Löwdin's method, and our own script averages over energy, so counts and shares are approximate.", "A shell's centre is the mean energy of the middle 80% of its filled states, over all its element's atoms, and its marks are the means around their 10% and 90% points. Its count includes its share of the bonds, so a formally empty shell has one too.", "In our tests against measurement (in arXiv:1505.05245 and arXiv:2007.11150), r²SCAN put the d states of Zn and Cd 1.6 to 3.2 eV too high.", "Energies are from the Fermi level, and states are counted down to −12 eV, or −17 for Zn 3d and Si 3p. A shell may have gaps between its marks, so its centre is a mean and needn't be a level. Weight in a distant band can pull a mark far out, and the centre too.", "Densities of states are of both spins, and are converged to about 5%, except beside narrow peaks and in dips. Those at the Fermi level are averaged over about 0.1 eV, so beside a steep edge they take in its tail.", "The rest of the states lies in shells that aren't named, such as most elements' outer s, or in no orbital, as between the atoms. Most metals' empty p shells aren't projected on, so their neighbours' counts and shares take in part of that weight.", "The empty d shell of Ca is projected on for the shares, and not for the counts.", "The d shell of Ca is wide enough to take in part of the neighbours' states, so its weight at the Fermi level can be too high."], "structure": {"cell": {"a": 9.965, "c": 3.168}, "sites": [["Ca", "4g", 0.1729, 0.6729, 0], ["Rh", "2c", 0, 0.5, 0.5], ["Rh", "8j", 0.0671, 0.208, 0.5], ["Zn", "2a", 0, 0, 0], ["Si", "4g", 0.3713, 0.8713, 0]], "relaxed_in": "r²SCAN", "starting_structure": "a calculated one from the Alexandria database"}, "values": {"filled_shells": {"Rh 4d": {"electrons_per_atom": 8.6, "centre_eV": -2.57, "lower_mark_eV": -4.8, "upper_mark_eV": -1.1}, "Zn 3d": {"electrons_per_atom": 10.0, "centre_eV": -6.84, "lower_mark_eV": -7.0, "upper_mark_eV": -6.5}, "Si 3p": {"electrons_per_atom": 2.8, "centre_eV": -4.22, "lower_mark_eV": -6.1, "upper_mark_eV": -1.2}}, "states_at_the_fermi_level_per_eV_per_atom": 0.35, "mean_states_per_eV_per_atom_in_ranges_from_the_fermi_level": {"−1.5 to 0 eV": 0.68, "−0.3 to 0 eV": 0.35, "0 to 0.3 eV": 0.32, "0 to 1.5 eV": 0.34}, "shares_at_the_fermi_level_percent": {"Rh 4d": 60, "Si 3p": 15, "Ca 3d": 8, "the rest": 16}, "states_at_the_fermi_level_per_eV_per_atom_of_its_element": {"Ca 3d": 0.15, "Rh 4d": 0.42, "Zn 3d": 0.009, "Si 3p": 0.26}}, "ground_state": {"method": "r²SCAN", "program": "our DFT code", "energy_above_hull_meV_per_atom": 17, "magnetic_order": "none"}, "notes_on_the_results": {"notes": ["Within 1.5 eV of the Fermi level the density of states, per eV and atom and averaged over about 0.1 eV, is highest (1.50) at −1.25 eV. Within 1.5 eV of the Fermi level it is lowest (0.20) at +0.50 eV."]}, "run_times": {"this_property": ["Our DFT code, r²SCAN single point with density of states, 2 runs (20 atoms, 176 k-points, 1,029-point k-mesh for the density of states): 29 to 43 s each on 16 vCPUs.", "Of these, the runs added for the analysis of the shells (methods run: r²SCAN) used 11 vCPU-minutes.", "Of these, the runs added for the analysis of the Fermi level (methods run: r²SCAN) used 7.7 vCPU-minutes.", "A calculation may also rest on runs that weren't added for it."]}}